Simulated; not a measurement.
{"film": "amorphous In–Ga–Zn oxide (In:Ga:Zn = 2:1:3)", "defect": "two H in an oxygen vacancy", "method": "Plane-wave PAW DFT in VASP 6.6.1, with the potentials In_d, Ga_d_GW, Zn, O and H, at 450 eV, in a periodic amorphous cell of about 72 metal atoms, made self-consistent at the one k-point (¼, ¼, ¼). Each run begins with a rough one in PBEsol, which in a charged cell gives a BRMIX warning, as it starts from neutral atoms. Every run is a single point at a structure that r²SCAN relaxed in our DFT code, in a cell that a learned potential had quenched. A defect's structure is a minimum from a search about one site. It needn't be the lowest there, nor its charge the stable one. The cell has one defect for about 100 O, and a uniform background cancels any charge. Its O are matched to the perfect film's by the least movement, which also names any vacant site, and a distance from the defect is from the nearest of that site and its H. r²SCAN and LAK are meta-GGAs, and HSE06 is a screened hybrid. A shift is a core electron's binding energy, as XPS sees it, less its element's mean in the perfect cell. An initial-state shift has no hole, and is that of the depth of r²SCAN's 1s level, for the metals too. A shift with the hole comes from the cost in total energy of taking an electron from one atom's O 1s, In 3d, Ga 2p or Zn 2p shell and out of the cell, while the valence electrons relax, without spin, and the atoms and the other core electrons are held. That cost less the 1s level's depth is set against its mean over eight O, or two atoms of that metal, drawn at random from the perfect cell, and the difference is added to the initial-state shift. A defect's cell is aligned with the perfect one on the levels of the half of the atoms that lie furthest from the defect. The atoms described are any hydroxyl's O, the nearest metal to any H on metal and, where electrons are trapped, the nearby metal or pair of metals whose spheres gain most s electrons in r²SCAN. Beside an H, those must also match the metals that hold the electrons in our DFT code. If that leaves no O or no metal, the most changed one is added, which is that within 4 Å whose 1s level the defect moves most, up or down. In, Ga and Zn count as bonded to O within 2.65, 2.35 and 2.5 Å, and to H within 2.45, 2.2 and 2.25, and H to O within 1.3.", "film's_making": "The film is modelled by 7 cubic, periodic and stoichiometric cells of 162 atoms, with no surface and no hydrogen of their own. A learned potential cooled each from a melt, at 10 K/ps from 1,900 to 700 K, at no pressure. 3 more of this film's cells were dropped for beginning to crystallise. r²SCAN relaxed the cells to zero pressure, though a cube keeps a shear stress of about 1 GPa, and aged them: it put a vacancy (neutral, and +2) or a proton at each O, or a hydride beside each metal atom, relaxed, undid that and relaxed again, and kept any form that was over 0.04 eV lower with no O–O or metal–metal bond. A wider search can still find lower ones. A sputtered or ALD film isn't made so, and its structure may differ.", "known_errors": "An initial-state shift can have the wrong sign beside a defect: in our first 450 or so defects, r²SCAN's hole added 0.4 to 1.0 eV at a hydroxyl, and took 0.3 to 1.0 eV from a metal with trapped electrons, 0.2 ± 0.1 from a hydride's metal and 0.1 ± 0.2 from an O beside a vacancy. Beside a charged defect that was alone, with no free carriers, the shifts would be roughly 0.2 eV higher for each positive charge and lower for each negative one, which can be 100% of them, and that isn't added. The few drawn atoms leave the zero of the shifts with a hole unsure by about 0.04 eV, or 8% of a shift of 0.5 eV. In five defects' cells, a cutoff of 600 eV or four k-points moved r²SCAN's shifts by at most 0.01 eV, or 2% of their mean size. Between gases, such shifts were within about 5% of those of PySCF with all electrons, though each metal had only two or three gases. No larger cell was tried, and no second code has repeated a film.", "lab_check": "Against hydroxyls' measured O 1s shifts in eight crystalline hydroxides and oxyhydroxides, r²SCAN's were 14% (0.16 eV) off on average, mostly too small, which passes our bar of 25%. LAK's and HSE06's were 12% off. In amorphous InGaZnO₄, ZnGa₂O₄ and ZnAl₂O₄, seven separations of O 1s from a metal's line, less the same in that metal's own oxide, were 92% (0.23 eV) off in r²SCAN, which misses that bar, though the sources themselves scatter by 0.1 to 0.3 eV. The shifts of metal–metal bonds in GaSe and InSe had the right sign and were 33% too small, but are too few for a test. No shift at a vacancy or a hydride was checked.", "series": "XPS shifts: pairs of H in oxygen vacancies in amorphous In–Ga–Zn oxide (In:Ga:Zn = 2:1:3)", "cell": {"name": "cell 2, site 155", "atoms_with_no_defect": "In24 Ga12 Zn36 O90", "side_Å": 12.63, "film's_density_g/cm³": 6.06}, "charge": "0", "hydrogen_is": "two H on metals", "metals_about_the_vacant_site_in_the_perfect_film": "InGaZn2", "atoms_within_4_Å_of_the_defect_or_described_below,_by_their_numbers_in_this_cell,_xyz_in_Å": "the vacant site: 0.85 -0.67 -0.26; H 161: 0.00 0.00 0.00; H 162: 1.62 -1.27 -0.75; Ga 30: 1.71 -0.13 -1.89; Zn 60: 0.61 0.60 1.37; Zn 64: -1.09 -1.03 -0.88; In 14: 2.02 -2.40 0.90; O 78: -1.41 1.03 1.86; O 83: 3.58 -0.12 -1.93; Zn 70: -0.42 2.15 -1.40; O 146: -1.52 0.43 -2.08; O 103: 2.06 -3.90 -0.51; O 128: -0.54 -2.61 -1.76; O 151: 1.55 -0.94 2.43; O 82: 1.52 1.70 -1.64; O 84: -2.46 -1.55 0.39; O 136: 1.06 -0.55 -3.56; O 113: -0.03 -3.03 1.29; O 99: 4.15 -2.15 0.75; Ga 33: -2.87 -0.07 1.43; O 133: 1.97 1.90 1.80; In 13: 0.00 -4.26 -0.63; O 158: 4.05 -3.20 -2.36; O 91: -2.12 2.77 -0.66; In 4: 3.99 -1.40 -3.53; O 153: 0.19 3.66 0.05; Ga 32: 2.80 -4.60 -2.12; In 1: 3.91 1.81 -1.14; Zn 37: 0.21 -2.37 3.15; In 23: -1.73 3.23 1.30; In 3: -0.26 -2.95 -3.76; Zn 62: 5.14 -3.06 -0.79", "atoms": [{"line": "O 1s of atom 78", "is": "the most changed O within 4 Å", "neighbours_(and_how_many_O_each_metal_has)": "Ga at 1.88 Å (4 O), Zn at 1.98 Å (4 O), Zn at 2.12 Å (3 O), In at 2.29 Å (6 O)", "from_the_defect_Å": 2.55, "in_the_perfect_film": "Ga at 1.90 Å (4 O), Zn at 2.04 Å (5 O), Zn at 2.06 Å (4 O), In at 2.38 Å (6 O)", "moved_from_there_Å": 0.24, "initial-state_shift_in_r²SCAN_eV": 0.35, "of_which_the_change_from_the_perfect_film_eV": -0.31, "shift_with_the_hole_eV": {"r²SCAN": 0.36, "LAK": 0.4, "HSE06": 0.38}}, {"line": "Zn 2p of atom 60", "is": "the nearest metal to an H on metal", "neighbours": "O at 1.93, 2.09 and 2.12 Å; H at 1.62 Å; nearest metal Zn at 2.94 Å", "from_the_defect_Å": 1.62, "in_the_perfect_film": "O at 1.93, 1.99, 2.06 and 2.10 Å; nearest metal Zn at 2.97 Å", "moved_from_there_Å": 0.15, "initial-state_shift_in_r²SCAN_eV": 0.94, "of_which_the_change_from_the_perfect_film_eV": 0.41, "shift_with_the_hole_eV": {"r²SCAN": 0.66, "LAK": 0.69, "HSE06": 0.65}}, {"line": "Ga 2p of atom 30", "is": "the nearest metal to an H on metal", "neighbours": "O at 1.84, 1.85 and 1.86 Å; H at 1.61 Å; nearest metal In at 3.03 Å", "from_the_defect_Å": 1.61, "in_the_perfect_film": "O at 1.84, 1.85, 1.85 and 1.86 Å; nearest metal Zn at 2.99 Å", "moved_from_there_Å": 0.22, "initial-state_shift_in_r²SCAN_eV": 0.32, "of_which_the_change_from_the_perfect_film_eV": 0.23, "shift_with_the_hole_eV": {"r²SCAN": 0.08, "LAK": 0.09, "HSE06": 0.09}}], "other_atoms_within_4_Å": {"columns": "the atom (and its neighbours), its distance from the defect in Å, its initial-state shift in r²SCAN, and the change in that from the perfect film, in eV", "rows": ["Zn 64 (3 O and 1 H, was 4 O) 1.74 0.33 0.35", "In 14 (5 O and 1 H, was 6 O) 2.04 0.50 0.23", "O 83 (In2Ga) 2.55 0.02 -0.21", "Zn 70 (5 O) 2.60 0.15 -0.06", "O 146 (InZn3) 2.61 -0.15 -0.14", "O 103 (In3Ga, was In2Ga) 2.68 -0.30 0.16", "O 128 (In2Zn, was In2Zn2) 2.73 -0.36 -0.04", "O 151 (InGaZn2) 2.79 0.64 0.16", "O 82 (In2GaZn) 2.81 0.17 0.01", "O 84 (InGaZn2) 2.93 0.26 0.05", "O 136 (GaZn2) 2.95 0.30 -0.06", "O 113 (In2Zn2) 2.96 0.01 0.16", "O 99 (In2GaZn) 3.07 0.81 0.03", "Ga 33 (4 O) 3.21 0.18 -0.02", "O 133 (Zn3) 3.28 -0.16 -0.01", "In 13 (6 O, was 5 O) 3.40 0.07 0.05", "O 158 (InGaZn2) 3.49 0.25 0.04", "O 91 (In2Zn) 3.55 -0.68 -0.13", "In 4 (5 O) 3.65 -0.28 -0.07", "O 153 (InGaZn2) 3.66 -0.12 -0.09", "Ga 32 (5 O) 3.79 -0.15 0.09", "In 1 (6 O) 3.85 0.33 -0.10", "Zn 37 (4 O) 3.86 0.18 0.15", "In 23 (6 O) 3.89 -0.10 -0.12", "In 3 (5 O) 3.93 -0.61 0.07", "Zn 62 (4 O) 3.94 0.79 -0.02"]}, "initial-state_shifts_in_r²SCAN_of_the_cell's_89_O": {"mean_change_from_the_perfect_film_of_the_15_within_4_Å_eV": -0.02, "greatest_eV": {"here": 0.84, "at_the_same_sites_in_the_perfect_film": 0.79}, "number_over_+0.8_eV": {"here": 2, "at_the_same_sites_in_the_perfect_film": 0}}, "mean_seconds_for_one_hole_on_16_vCPUs,_with_the_last_two_starting_from_r²SCAN's_orbitals": {"the start in PBEsol": 272, "r²SCAN": 438, "LAK": 542, "HSE06": 2921}, "run_times": ["r²SCAN ground state, with core levels and field gradients, in VASP, 2 runs (162 to 163 atoms): 522 to 1,687 s each on 16 vCPUs (Intel Xeon).", "single points with a core hole in r²SCAN, then LAK, then HSE06, in VASP, 3 runs (163 atoms): 3,469 to 4,844 s each on 16 vCPUs (AMD EPYC, Intel Xeon).", "LAK ground state, with core levels and field gradients, in VASP (163 atoms): 699 s on 16 vCPUs (AMD EPYC).", "HSE06 ground state, with core levels and field gradients, in VASP (163 atoms): 3,183 s on 16 vCPUs (AMD EPYC)."]}